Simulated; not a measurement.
{"property": "core-level binding energies and their shifts (XPS)", "surface": "bare Cu(111)", "species": "SiMe3(NC4H8) (trimethyl(pyrrolidino)silane), adsorbed whole. Its N is bonded to 1 Cu of the surface.", "structure_from": "r²SCAN+rVV10 in our DFT code relaxed it, after a search with a learned potential. It's the lowest structure found in which the adsorbate stays whole, and its reactions, which may lead lower, weren't searched for. In that functional it lies at -1.06 eV from the clean slab and the free adsorbate.", "series": ["Core levels after adsorption of trimethylsilyl compounds, Me3SiX, on bare Cu(111), changing the group X", "Core levels after adsorption of SiMe3(NC4H8) on the close-packed faces of bare metals, changing the metal", "Core levels after adsorption of SiMe3(NC4H8) on the metals, nitrides and oxides that meet in selective deposition, changing the surface"], "slab": "The slab was cut from the bulk crystal, with 4 atomic layers. The lowest 2 are held at the bulk's places. Its pattern was then repeated in a wider cell. Here its cell has 108 Cu, Si, 7 C, 17 H and N in all, on 1.48 nm², which makes 0.67 of the added species per nm².", "definition": "A binding energy is the energy that takes one electron out of that atom's core shell, with the other electrons relaxed and the nuclei held, as in the main line of an X-ray photoelectron spectrum (XPS). It counts from the Fermi level. For a shift from a gas, the clean face's work function is added. A shift is this line less the other, so that a positive one is a higher binding energy. Its initial-state part is the change in the depth of the shell's Kohn–Sham level without a hole, and its final-state part is the rest, which is negative where the hole is better screened. Satellites, multiplets and vibrations are left out.", "method": "Plane-wave PAW DFT in VASP 6.6.1, in r²SCAN, RPBE and PBEsol, all on that one structure, with a cutoff of 450 eV, real-space projectors, Gaussian smearing of 0.15 eV, a shifted 3×3 mesh, and the Coulomb kernel cut off across the vacuum. The PAW files are Cu, Si_GW, C, H and N_GW. Each energy is the difference of two self-consistent total energies, with and without the hole (ΔSCF). The hole is spherical and has no spin, and the rest of the core is frozen. The runs have no spin. The electron goes to the Fermi level. Our own classical correction, for a charge and its mirror image with the calculated dipole, takes out the repulsion of the hole's periodic images. Charges are Bader's, from critic2, and count the hole's own. They're only a rough guide to a shift, since a hole makes its atom's basin swell, and the border between two atoms of one element moves easily. So a species' gain of Bader electrons overstates what the hole draws from the slab, most of all where its atom is bonded to the surface. A bond here is a distance within about 0.4 Å of the sum of two covalent radii.", "scale": "The calculation gives only differences, so each functional is made to match one measured line of each element, which no shift depends on: Si 2p3/2 at 107.1 eV in SiH4 gas (our estimate from the 107.3 eV that Ozaki et al., 2016 give for Si 2p, which we take for the doublet's centre); N 1s at 405.52 eV in NH3 gas (as given by Jana and Herbert, 2023); C 1s at 290.84 eV in CH4 gas (as given by Wang and Chong, 2025); Cu 2p3/2 at 932.7 eV from the Fermi level in copper (as given by the X-Ray Data Booklet).", "known_errors": "Our lab check was on faces of metals, clean and with atoms or small molecules. r²SCAN missed 19 measured shifts of the substrate's own top atoms by 0.07 eV on average, or 20% of their mean size (RPBE by 0.06 eV and PBEsol by 0.06 eV), and by 0.1 at most, and had the right sign in 15 of the 15 of 0.2 eV or more. It missed 34 binding energies by 0.20 eV on average, or 0.05% (RPBE by 0.26 eV and PBEsol by 0.27 eV), and by 0.7 at most. In a change of those from one species or surface to another it missed by 0.29 eV, or 23% of the changes' mean size. That met our own marks. It had no case like this one, with such a species on this sort of substrate, so these values' errors may be larger. On the molecules by which we chose the PAW files, r²SCAN's shifts differed on average from those of all-electron PySCF, whose whole core relaxes, by 0.18 eV for Si (7%; 6 molecules; 0.11 eV in the final-state part alone), 0.04 eV for N (1%; 8 molecules; 0.02 eV in the final-state part alone), 0.05 eV for C (1%; 10 molecules; 0.03 eV in the final-state part alone) and 0.09 eV for Cu (16%; 3 molecules; 0.10 eV in the final-state part alone). In tests on Al, Cu or Ru, a line moved by 0.02 eV on average and 0.07 at most with the holes twice as far apart, at the same coverage (6 holes, in PBEsol); by 0.01 eV on average and 0.02 at most with a finer k-mesh (6 holes, in PBEsol); by 0.04 eV on average and 0.14 at most with a cutoff of 600 eV and exact projectors (6 holes, in r²SCAN). At the top of a tall species the holes' distance moved one by 0.11 eV. No thicker slab of a metal was tested. No shift of a surface species from a free molecule was checked against measurements, and such a one also has the error of the face's vacuum level. The lines are for this coverage, and include the field of the species in the other cells. In three PBEsol tests outside metals, a quarter of the coverage moved a line by 0.14 to 0.37 eV, or 14 to 27% of the species' change to the vacuum level. A line also depends on its structure: bonds 0.02 Å shorter moved one molecule's Hf 4f by 0.22 eV.", "substrate": {"about": "Its own lines are of a hole in a supercell of 64 atoms of the bulk crystal, at the slab's calculated lattice. The scales' crystals have lattices of their own, so even a pure metal's line can differ a little from the one that sets its scale.", "binding_energy_eV": {"Cu 2p3/2": {"r²SCAN": 932.8, "RPBE": 932.81, "PBEsol": 932.81}}, "clean_face's_work_function_eV": {"r²SCAN": 4.85, "RPBE": 4.61, "PBEsol": 4.92}, "work_function_with_the_species_in_r²SCAN_eV": 3.89}, "lines": [{"line": "Si 2p3/2", "atom": "Si1", "which_is": "Si in SiMe3(NC4H8), bonded to N and 3 C", "atoms_like_it_with_itself": 1, "bond_lengths_ang": {"N": [1.79], "C": [1.86, 1.86, 1.88]}, "height_over_the_clean_face's_outermost_heavy_atom_ang": 3.6, "binding_energy_eV": {"r²SCAN": 100.8, "RPBE": 100.82, "PBEsol": 100.69}, "shifts": [{"from": "free SiMe3(NC4H8)'s Si bonded to N and 3 C", "eV": {"r²SCAN": -0.05, "RPBE": -0.2, "PBEsol": -0.09}, "initial-state_part_in_r²SCAN_eV": 1.56, "final-state_part_in_r²SCAN_eV": -1.61}], "in_r²SCAN": {"bader_charge_without_and_with_the_hole_e": [2.85, 2.09], "species'_gain_of_bader_electrons_with_the_hole": 0.31, "correction_for_the_hole's_images_already_included_eV": -0.11}}, {"line": "N 1s", "atom": "N2", "which_is": "N in SiMe3(NC4H8), bonded to 2 C and Si, and to Cu of the surface", "atoms_like_it_with_itself": 1, "bond_lengths_ang": {"C": [1.5, 1.51], "Si": [1.79], "surface Cu": [2.36]}, "height_over_the_clean_face's_outermost_heavy_atom_ang": 2.6, "binding_energy_eV": {"r²SCAN": 398.57, "RPBE": 398.61, "PBEsol": 398.65}, "shifts": [{"from": "free SiMe3(NC4H8)'s N bonded to 2 C and Si", "eV": {"r²SCAN": 0.08, "RPBE": -0.07, "PBEsol": 0.07}, "initial-state_part_in_r²SCAN_eV": 2.33, "final-state_part_in_r²SCAN_eV": -2.25}], "in_r²SCAN": {"bader_charge_without_and_with_the_hole_e": [-1.41, -1.27], "species'_gain_of_bader_electrons_with_the_hole": 0.34, "correction_for_the_hole's_images_already_included_eV": -0.06}}, {"line": "C 1s", "atom": "C3", "which_is": "C in SiMe3(NC4H8), bonded to 2 H, N and C", "atoms_like_it_with_itself": 2, "bond_lengths_ang": {"H": [1.1, 1.1], "N": [1.51], "C": [1.52]}, "height_over_the_clean_face's_outermost_heavy_atom_ang": 3.0, "binding_energy_eV": {"r²SCAN": 285.41, "RPBE": 285.42, "PBEsol": 285.34}, "shifts": [{"from": "free SiMe3(NC4H8)'s C bonded to 2 H, N and C", "eV": {"r²SCAN": -0.75, "RPBE": -0.92, "PBEsol": -0.78}, "initial-state_part_in_r²SCAN_eV": 1.38, "final-state_part_in_r²SCAN_eV": -2.13}], "in_r²SCAN": {"bader_charge_without_and_with_the_hole_e": [0.26, -0.77], "species'_gain_of_bader_electrons_with_the_hole": 0.34, "range_of_the_like_atoms'_initial-state_shifts_from_this_one_eV": [0.0, 0.05], "correction_for_the_hole's_images_already_included_eV": -0.05}}, {"line": "C 1s", "atom": "C4", "which_is": "C in SiMe3(NC4H8), bonded to 3 H and Si", "atoms_like_it_with_itself": 3, "bond_lengths_ang": {"H": [1.09, 1.09, 1.1], "Si": [1.86]}, "height_over_the_clean_face's_outermost_heavy_atom_ang": 3.1, "binding_energy_eV": {"r²SCAN": 283.95, "RPBE": 284.01, "PBEsol": 283.9}, "shifts": [{"from": "free SiMe3(NC4H8)'s C bonded to 3 H and Si", "eV": {"r²SCAN": -0.77, "RPBE": -0.93, "PBEsol": -0.8}, "initial-state_part_in_r²SCAN_eV": 1.24, "final-state_part_in_r²SCAN_eV": -2.01}], "in_r²SCAN": {"bader_charge_without_and_with_the_hole_e": [-0.77, -1.43], "species'_gain_of_bader_electrons_with_the_hole": 0.3, "range_of_the_like_atoms'_initial-state_shifts_from_this_one_eV": [-0.03, 0.08], "correction_for_the_hole's_images_already_included_eV": -0.07}}, {"line": "C 1s", "atom": "C5", "which_is": "C in SiMe3(NC4H8), bonded to 2 H and 2 C", "atoms_like_it_with_itself": 2, "bond_lengths_ang": {"H": [1.09, 1.1], "C": [1.52, 1.52]}, "height_over_the_clean_face's_outermost_heavy_atom_ang": 3.2, "binding_energy_eV": {"r²SCAN": 284.72, "RPBE": 284.76, "PBEsol": 284.68}, "shifts": [{"from": "free SiMe3(NC4H8)'s C bonded to 2 H and 2 C", "eV": {"r²SCAN": -0.83, "RPBE": -0.99, "PBEsol": -0.87}, "initial-state_part_in_r²SCAN_eV": 1.22, "final-state_part_in_r²SCAN_eV": -2.05}], "in_r²SCAN": {"bader_charge_without_and_with_the_hole_e": [-0.03, -1.08], "species'_gain_of_bader_electrons_with_the_hole": 0.33, "correction_for_the_hole's_images_already_included_eV": -0.06}}, {"line": "Cu 2p3/2", "atom": "Cu6", "which_is": "surface Cu bonded to 9 Cu, and to N of the species", "atoms_like_it_with_itself": 1, "bond_lengths_ang": {"Cu": "2.53 to 2.70", "species N": [2.36]}, "height_over_the_clean_face's_outermost_heavy_atom_ang": 0.3, "binding_energy_eV": {"r²SCAN": 932.35, "RPBE": 932.35, "PBEsol": 932.34}, "shifts": [{"from": "the substrate's own line", "eV": {"r²SCAN": -0.45, "RPBE": -0.46, "PBEsol": -0.47}, "initial-state_part_in_r²SCAN_eV": -0.52, "final-state_part_in_r²SCAN_eV": 0.07}], "in_r²SCAN": {"bader_charge_without_and_with_the_hole_e": [0.14, 0.63], "correction_for_the_hole's_images_already_included_eV": 0.0}}], "agreement_of_the_functionals": {"shifts_whose_sign_they_agree_on": 4, "shifts_whose_sign_they_disagree_on": 0, "other_shifts_within_0.1_eV_of_zero_in_one_or_more": 2, "their_mean_span": "0.14 eV, or 28% of the shifts' mean size"}, "clean_face's_top_atoms'_binding_energies_in_r²SCAN_eV": ["Cu bonded to 9 Cu, 0.0 Å deep: 932.48", "Cu bonded to 12 Cu, 2.0 Å deep: 932.77"], "structure": {"about": "In Å, with z along the outward normal. The atoms with lines are numbered, and the rest of the species and the slab's nearest atoms follow.", "cell_ang": [[13.081, 0.0, 0.0], [-6.541, 11.329, 0.0], [0.0, 0.0, 23.0]], "atoms": ["Si1 0.00 0.00 0.00", "N2 0.38 -1.47 -0.96", "C3 -0.59 -2.56 -0.59", "C4 1.13 1.41 -0.44", "C5 0.24 -3.81 -0.41", "Cu6 0.34 -1.24 -3.31", "H 0.80 1.93 -1.35", "H 1.11 2.15 0.36", "H 2.17 1.11 -0.60", "C -1.79 0.45 -0.26", "H -1.98 0.75 -1.30", "H -2.48 -0.35 -0.01", "H -2.04 1.32 0.36", "C 0.28 -0.39 1.82", "H 0.00 0.49 2.41", "H -0.32 -1.22 2.18", "H 1.32 -0.60 2.04", "C 1.55 -3.28 0.16", "C 1.75 -1.99 -0.62", "H 1.44 -3.07 1.23", "H 2.39 -3.96 0.03", "H 0.44 -4.29 -1.39", "H -0.25 -4.56 0.22", "H -1.36 -2.67 -1.37", "H -1.12 -2.32 0.34", "H 2.34 -1.24 -0.10", "H 2.30 -2.21 -1.56", "Cu 2.55 -2.53 -3.62", "Cu 0.36 -3.79 -3.63", "Cu -1.86 -2.52 -3.61", "Cu 0.35 1.28 -3.61", "Cu -1.85 0.01 -3.60", "Cu 2.54 0.02 -3.61", "Cu -0.36 -0.01 -5.59", "Cu -0.36 -2.49 -5.58", "Cu 1.78 -1.25 -5.58", "Cu 2.54 2.53 -3.60", "Cu -1.83 2.53 -3.60", "Cu 0.35 3.79 -3.60", "Cu 0.35 -6.30 -3.60", "Cu -4.02 1.27 -3.60", "Cu 2.54 -5.04 -3.60", "Cu -1.84 -5.04 -3.60", "Cu 4.72 -1.25 -3.60", "Cu 4.72 -3.78 -3.59"]}, "run_times": ["the ground state of a slab in VASP, in PBEsol and then RPBE and then r²SCAN (134 atoms): 7,435 s on 16 vCPUs (AMD EPYC).", "a core hole of a slab in VASP, in PBEsol and then RPBE and then r²SCAN, 6 runs (134 atoms): 4,291 to 6,185 s each on 16 vCPUs (AMD EPYC, Intel Xeon)."]}